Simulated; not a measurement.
{"formula": "CoCl2·4H2O", "space_group": "P2_1/c", "property": "orbital make-up of the electronic states", "method": {"name": "r²SCAN+U+rVV10 (U = 2.3 eV on Co), with Löwdin's projections of the states", "program": "our DFT code", "known_error": "In our tests on eleven compounds of Cr to Ni, VASP's U, which acts on other orbitals than our DFT code's, gave the d states 1 to 9 points more of the valence edge, in one made the lowest empty state another band's, and moved the d states' centre up by up to 0.4 eV and the anion's p down by up to 0.6 in the five where those were compared, while another choice of orbitals often changes a share by 10 to 60% of itself."}, "notes": ["Our DFT code projects the states on free atoms' orbitals, made orthogonal by Löwdin's method, and our own script averages over energy, so counts and shares are approximate.", "A shell's centre is the mean energy of the middle 80% of its filled states, over all its element's atoms, and its marks are the means around their 10% and 90% points. Its count includes its share of the bonds, so a formally empty shell has one too.", "What a shell has below the lowest energy that is counted, as in the 2s bands of N, O and F, is left out, so its count can be short.", "Energies are from the valence-band top, and states are counted down to −12 eV. A shell may have gaps between its marks, so its centre is a mean and needn't be a level. Weight in a distant band can pull a mark far out, and the centre too.", "The U lowers the filled states of the shell that it acts on and raises the empty ones, so these figures depend on its size.", "The shares of the highest filled and the lowest empty state are means over any states that are degenerate with them. Those within 0.3 eV can differ, since a flatter band nearby can outweigh that state.", "The rest of the states lies in shells that aren't named, such as most elements' outer s, or in no orbital, as between the atoms. Most metals' empty p shells aren't projected on, so their neighbours' counts and shares take in part of that weight.", "The remaining notes are on the crystal's structure and ground state.", "In our tests on oxides, the gap in r²SCAN with a U missed measured ones by 0.5 eV on average, and was about as often too wide as too narrow.", "r²SCAN+U+rVV10 can choose the wrong magnetic order, or give one to a crystal that really has none."], "caution": "The crystal's structure or ground state is in some doubt; see the notes after the results.", "structure": {"cell": {"a": 5.943, "b": 9.098, "c": 11.502, "beta": 110.18}, "sites": [["Co", "4e", 0.2484, 0.1679, 0.238], ["O", "4e", 0.036, 0.6188, 0.1948], ["O", "4e", 0.1696, 0.527, 0.6392], ["O", "4e", 0.4941, 0.0343, 0.3704], ["O", "4e", 0.4869, 0.7261, 0.3352], ["H", "4e", -0.0014, 0.1557, 0.3899], ["H", "4e", 0.0095, 0.5658, 0.5978], ["H", "4e", 0.0516, 0.5126, 0.1856], ["H", "4e", 0.2839, 0.5764, 0.6086], ["H", "4e", 0.3243, 0.6902, 0.289], ["H", "4e", 0.3745, 0.5648, 0.0565], ["H", "4e", 0.4766, 0.1933, 0.0789], ["H", "4e", 0.4958, 0.0714, 0.642], ["Cl", "4e", 0.0325, 0.6925, 0.9306], ["Cl", "4e", 0.3519, 0.1348, 0.8877]], "relaxed_in": "r²SCAN+U+rVV10 (U = 2.3 eV on Co)", "starting_structure": "a calculated one from the Materials Project"}, "values": {"filled_shells": {"Co 3d": {"electrons_per_atom": 7.2, "centre_eV": -2.19, "lower_mark_eV": -5.0, "upper_mark_eV": -0.1}, "O 2p": {"electrons_per_atom": 5.0, "centre_eV": -4.75, "lower_mark_eV": -8.0, "upper_mark_eV": -1.6}, "H 1s": {"electrons_per_atom": 0.4, "centre_eV": -7.45, "lower_mark_eV": -8.2, "upper_mark_eV": -3.9}, "Cl 3p": {"electrons_per_atom": 5.6, "centre_eV": -1.42, "lower_mark_eV": -3.0, "upper_mark_eV": -0.5}}, "shares_within_0.3_eV_of_the_valence_band_top_percent": {"Co 3d": 66, "Cl 3p": 25, "O 2p": 7, "H 1s": 1, "the rest": 1}, "shares_within_0.3_eV_of_the_conduction_band_bottom_percent": {"Co 3d": 95, "O 2p": 2, "Cl 3p": 1, "the rest": 1}, "shares_of_the_highest_filled_state_percent": {"Co 3d": 68, "Cl 3p": 19, "O 2p": 12, "the rest": 1}, "shares_of_the_lowest_empty_state_percent": {"Co 3d": 95, "O 2p": 1, "Cl 3p": 1, "H 1s": 1, "the rest": 1}}, "ground_state": {"method": "r²SCAN+U+rVV10", "program": "our DFT code", "energy_above_hull_meV_per_atom": 0, "magnetic_order": "antiferromagnetic", "kind_of_order_is_decided_in_this_method": false}, "notes_on_the_results": {"notes": ["The remaining notes are on the crystal's structure and ground state.", "The magnetic order is undecided, since the lowest states are too close to rank with confidence.", "The electrons with a U may settle in several states, and this is the lowest that a search found in this cell."]}, "run_times": {"this_property": ["Our DFT code, r²SCAN+U+rVV10 single point with density of states (60 atoms, 45 k-points, 360-point k-mesh for the density of states, spin-polarised): 18 min on 16 vCPUs (Intel Xeon)."]}}